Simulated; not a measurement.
{"formula": "Na2MgMnCl6", "space_group": "R3", "property": "magnetic ground state among collinear orders", "method": {"name": "r²SCAN+U (U = 1.7 eV on Mn)", "program": "dft", "known_error": "On oxides and halides with a U in our tests, it told rightly whether a magnet has a net moment or is an antiferromagnet in 158 of 184, missed measured ordered moments by 0.3 μB on average, and gave an order to 10 of 11 that really have none. Its competing phases and elements may have used any of our builds. Put on one zero, their energies agreed within 0.13 meV per atom in nine of ten, but about one magnetic run in fifty ended in another state."}, "notes": ["The moments are spins alone, and a site's is that within a sphere whose radius is about 0.4 of its atom's shortest bond.", "In our tests on five chlorides and bromides, the gap in r²SCAN with a U was up to 1.5 eV too narrow."], "caution": "Some of these results are doubtful; see the notes after them.", "structure": {"cell": {"a": 6.693, "c": 17.497}, "sites": [["Na", "3a", 0, 0, 0], ["Na", "3a", 0, 0, 0.499], ["Mg", "3a", 0, 0, 0.7045], ["Mn", "3a", 0, 0, 0.2051], ["Cl", "9b", 0.0547, 0.7159, 0.7803], ["Cl", "9b", 0.0571, 0.3445, 0.2814]], "relaxed_in": "r²SCAN+U (U = 1.7 eV on Mn)", "starting_structure": "a calculated one from the Alexandria database"}, "values": {"magnetic_order": "antiferromagnetic", "kind_of_order_is_decided_in_this_method": true, "net_moment_μB_per_formula_unit": 0.0, "site_moments_μB": {"Mn": [4.5, -4.5]}, "list_of_orders": [{"order": "the ground state's order (spins opposed in none of the Mn–Mn pairs at 6.69 Å and all at 7.00 Å)", "energy_meV_per_magnetic_atom": -0.8}, {"order": "spins opposed in 2/3 of the Mn–Mn pairs at 6.69 Å and 2/3 at 7.00 Å", "energy_meV_per_magnetic_atom": -0.8}, {"order": "spins opposed in 2/3 of the Mn–Mn pairs at 6.69 Å and 1/3 at 7.00 Å", "energy_meV_per_magnetic_atom": -0.5}, {"order": "parallel spins", "energy_meV_per_magnetic_atom": 0}]}, "ground_state": {"method": "r²SCAN+U", "program": "dft", "energy_above_hull_meV_per_atom": 27}, "notes_on_the_results": {"notes": ["By their coarse meshes of k-points, the list's energies can be several meV off.", "The lowest orders that were compared lie within 1 meV per magnetic atom of each other, so in this method the crystal would order only below about 10 K, if at all, unless other pairs of spins couple more strongly.", "Spins are parallel out to 6.69 Å, and opposed in all of the Mn–Mn pairs at 7.00 Å and in all at 9.68 Å. The spins form alternating (001) layers, 5.8 Å apart. With its spins parallel, the net moment is 5.00 μB per formula unit, which counts the spin outside the spheres too.", "This is the lowest state found from four collinear starts. The list's distances and energies, per Mn, are from rougher runs with fewer k-points, on the structure relaxed from parallel spins. With the full k-points, and relaxed only where that promised a gain, this state lies 0.8 meV per Mn below parallel spins. Relaxing this order promised next to no gain, so its structure is the one to which the parallel start relaxed."]}}